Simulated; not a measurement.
{"material": "amorphous SiO₂/largely crystalline HfO₂ with an oxide layer of 75% Ce and 25% Eu", "family": "dipole layers between amorphous silica and largely crystalline hafnia", "design": {"dopant": "Eu", "codopant": "Ce", "share": 75}, "added_cations_1e14_per_cm2": {"Ce": 5.44, "Eu": 1.81}, "method": "Learned potentials made this structure. NEP89 quenched the two films, and PET-MAD relaxed them, and then, with every mass set to 25 u, melted the middle of the stack at 5000 K, held it at 3200 K for 4.5 ps, cooled it to 1400 K in 9 ps and then to 100 K, and relaxed it. r²SCAN in VASP at 420 eV (PAW, Γ point, dipole correction) then relaxed it for up to 12 steps, towards 0.12 eV/Å. Atoms tagged 0 stayed where the potentials put them, and those tagged 2 moved as one body. A threshold shift is the vacuum step of a blank, which is the same stack with a layer of HfO₂, less this stack's. The learned potential is poor for open 4f shells, so it melted Y in place of Eu, and only the DFT relaxation tells the two apart. There Eu is trivalent, with its 4f electrons held in the core, so their levels are left out of the gap. Our DFT code has no PAW file of Eu, Gd or Yb with 4f in the core, so VASP calculated these cells. The undoped ones are our DFT code's.", "check_against_measurements": "This method missed its check: for six elements, differences between mean shifts were 0.32 V off, where 0.25 was allowed and predicting no change gives 0.44. That supports a large change's direction, and not its size. The other quantities are unchecked. No measured shift was compared for Ce. No measured shift was compared for Eu.", "limits": "There is no silicon channel, gate metal or fixed charge, and the layer was put at the interface by hand. The potentials have no explicit long-range electrostatics. PET-MAD's energies favour large dipoles more than r²SCAN's do, so it probably exaggerates differences between layers. The slab's free faces can set its gap. The melt's height is fixed by an assumed volume for each oxide, which the added thickness mostly repeats.", "note": "This is one small glass. Its step scatters from glass to glass by 0.6 to 1.2 V, depending on the layer, so only the mean of many is a prediction. A state's shares are of its weight inside VASP's PAW spheres, and another division would give other shares.", "zero_of_the_shifts": "The blank only adds HfO₂ to HfO₂, which should shift nothing, yet its vacuum step lies 0.26 ± 0.05 V from that of the stack with no layer, for an unknown cause. So the zero of these shifts is unsure by about that much, and those from the blank were mostly more negative than the measured ones.", "threshold_shift_of_all_cells_V": {"mean": -0.483, "standard_error": 0.062, "cells": 123, "mean_from_the_stack_with_no_layer": -0.203}, "r2SCAN": {"vacuum_step_hafnia_less_silica_eV": -0.814, "slab_gap_eV": 1.307, "highest_filled_state_shares": {"O": 0.92, "Si": 0.0, "Hf": 0.04, "Ce": 0.03, "Eu": 0.01}, "lowest_empty_state_shares": {"O": 0.01, "Si": 0.0, "Hf": 0.0, "Ce": 0.99, "Eu": 0.0}, "threshold_shift_V": -0.6, "largest_force_left_eV_per_angstrom": 0.243, "dopants": {"Ce": {"effective_coordination_number": 4.47, "oxygen_bond_angstrom": 2.189, "share_of_its_oxygens_on_Si": 0.38, "share_of_its_oxygens_on_Hf": 0.46}, "Eu": {"effective_coordination_number": 5.18, "oxygen_bond_angstrom": 2.292, "share_of_its_oxygens_on_Si": 0.3, "share_of_its_oxygens_on_Hf": 0.4}}, "Si_O_Si_bridges": 42, "oxygens_on_one_Si": 12, "O_O_bonds": 0}, "structure_from_the_learned_potentials": {"cell_angstrom": [10.5, 10.5, 29.0], "elements": "O O O O O Si Si O Si Si Si O Si Si O O O Si O Si Si O O Si Si Si O O O O O Si O O O O O O O O Si O O O Si O O O O O O O O Si O O O Si Si O Si Si Si O Si O Si O O O O O Hf O O O Hf O Hf O O O O O O O Hf O O O Hf Hf O O O O Hf O O O O O O Hf Hf O Hf O Hf O O Hf O O Hf Hf O O Hf O Hf O Hf O Hf O Hf O O Hf O Hf O O Hf O O O O O O O Hf Hf Ce O Eu O O O O Ce O Ce O Eu Ce O O O O O O Ce O Ce O", "tags": "10101100000011110010110100110001001100111010000101011100101101001011011021122222121211221221222121211111111222211122211221121112221212122121121111111111111111111111111", "positions_angstrom": [[9.194, 7.484, 9.725], [6.463, 9.793, 5.028], [7.086, 3.794, 17.762], [7.145, 3.904, 5.409], [2.906, 3.108, 15.522], [9.269, 0.878, 8.751], [5.062, 9.721, 5.866], [4.737, 3.018, 5.952], [2.286, 0.317, 5.946], [1.471, 7.931, 7.215], [6.609, 5.971, 8.301], [3.157, 4.156, 7.682], [3.099, 7.076, 10.749], [8.584, 6.163, 10.476], [0.99, 8.205, 8.746], [8.18, 4.09, 14.427], [5.326, 6.929, 7.927], [5.747, 4.28, 6.144], [2.848, 8.662, 10.277], [3.699, 2.698, 7.142], [10.36, 8.577, 9.83], [5.884, 4.929, 12.345], [3.79, 0.089, 5.31], [4.52, 3.346, 15.297], [8.681, 3.822, 5.977], [6.807, 9.943, 8.295], [9.001, 0.734, 18.302], [4.808, 9.438, 11.777], [4.597, 8.189, 5.756], [6.177, 4.528, 7.694], [0.676, 4.201, 8.321], [3.937, 2.21, 9.916], [8.748, 3.639, 7.597], [8.982, 10.395, 5.089], [4.732, 7.09, 10.661], [7.055, 5.993, 9.851], [1.889, 9.407, 6.657], [8.011, 6.479, 7.58], [9.751, 2.226, 9.528], [7.645, 0.774, 8.729], [2.192, 4.449, 8.968], [4.516, 2.015, 8.361], [0.288, 8.71, 11.386], [9.978, 0.842, 7.305], [9.97, 1.032, 5.689], [5.452, 10.163, 7.405], [8.366, 7.775, 5.266], [2.621, 3.21, 9.953], [2.732, 6.909, 6.962], [9.861, 10.158, 9.657], [0.962, 0.732, 5.081], [2.459, 10.153, 12.539], [1.618, 8.01, 14.758], [3.335, 9.912, 11.2], [9.45, 2.54, 5.33], [2.49, 1.681, 6.819], [6.598, 0.622, 18.009], [7.912, 9.303, 5.607], [5.774, 8.336, 10.943], [6.356, 9.104, 9.603], [9.066, 6.73, 6.321], [8.267, 2.655, 13.614], [4.341, 6.862, 6.617], [4.889, 5.607, 5.712], [5.674, 3.342, 12.382], [9.337, 5.275, 5.639], [9.73, 3.736, 8.875], [3.358, 0.75, 10.313], [0.046, 7.358, 6.651], [2.47, 5.877, 9.751], [9.299, 4.788, 9.97], [7.828, 9.237, 7.241], [9.626, 9.362, 22.432], [4.802, 2.999, 13.715], [6.864, 2.348, 19.9], [0.238, 0.612, 22.153], [6.957, 7.612, 23.523], [5.806, 2.362, 23.962], [4.366, 2.36, 22.443], [2.998, 9.354, 23.905], [4.162, 5.804, 20.341], [0.553, 5.862, 23.968], [4.646, 7.266, 18.127], [5.806, 5.865, 23.962], [7.325, 6.083, 16.452], [1.714, 2.146, 19.461], [6.958, 4.113, 23.528], [2.996, 5.857, 23.916], [1.647, 9.873, 19.375], [0.239, 4.11, 22.156], [9.623, 2.362, 22.435], [7.977, 7.434, 19.878], [2.96, 0.61, 21.957], [5.486, 4.11, 22.146], [2.997, 2.353, 23.921], [7.889, 1.444, 14.652], [9.624, 5.862, 22.431], [4.169, 2.394, 20.297], [0.554, 2.36, 23.972], [5.43, 7.42, 14.256], [10.182, 10.032, 13.687], [9.44, 9.705, 20.327], [4.42, 4.11, 18.367], [5.636, 5.552, 17.549], [0.291, 5.94, 18.658], [6.947, 7.911, 11.904], [8.772, 7.588, 16.407], [5.487, 7.608, 22.137], [4.369, 5.858, 22.442], [2.963, 7.598, 21.957], [8.245, 2.366, 23.9], [8.664, 4.343, 16.444], [4.972, 4.858, 15.759], [3.784, 9.304, 16.003], [1.706, 7.608, 23.542], [1.704, 4.107, 23.548], [8.214, 4.112, 21.943], [9.587, 4.181, 18.374], [5.489, 2.324, 18.256], [8.213, 0.616, 21.943], [6.954, 0.613, 23.526], [9.408, 5.815, 20.343], [3.117, 7.418, 19.731], [8.245, 9.363, 23.893], [2.929, 4.167, 19.807], [4.076, 9.256, 20.264], [7.714, 0.432, 19.816], [2.961, 4.1, 21.964], [0.555, 9.36, 23.969], [4.37, 9.358, 22.434], [6.949, 5.806, 19.38], [1.706, 0.608, 23.544], [1.678, 5.866, 20.173], [0.242, 7.613, 22.148], [8.139, 3.974, 19.738], [5.806, 9.362, 23.956], [8.246, 5.866, 23.895], [1.752, 7.432, 18.193], [8.216, 7.61, 21.94], [10.037, 5.843, 16.517], [9.458, 2.244, 20.35], [5.484, 0.612, 22.141], [0.169, 0.734, 19.395], [3.169, 0.586, 19.849], [8.943, 0.463, 16.13], [5.32, 2.326, 16.254], [1.683, 9.123, 16.824], [8.936, 6.2, 12.044], [7.136, 2.628, 12.445], [2.541, 7.014, 12.272], [6.866, 9.076, 19.59], [1.382, 2.801, 16.912], [9.298, 7.485, 18.414], [0.241, 0.547, 12.188], [1.769, 4.518, 18.105], [3.617, 8.459, 13.909], [0.214, 7.541, 13.298], [8.916, 7.37, 14.402], [10.068, 9.126, 16.294], [4.061, 0.765, 18.114], [9.696, 2.258, 12.909], [7.356, 9.051, 16.442], [9.862, 2.713, 16.078], [5.417, 9.392, 17.436], [0.832, 0.733, 17.267], [6.953, 6.362, 13.518], [4.984, 2.74, 11.012]]}, "structure_after_r2SCAN": {"cell_angstrom": [10.5, 10.5, 29.0], "elements": "O O O O O Si Si O Si Si Si O Si Si O O O Si O Si Si O O Si Si Si O O O O O Si O O O O O O O O Si O O O Si O O O O O O O O Si O O O Si Si O Si Si Si O Si O Si O O O O O Hf O O O Hf O Hf O O O O O O O Hf O O O Hf Hf O O O O Hf O O O O O O Hf Hf O Hf O Hf O O Hf O O Hf Hf O O Hf O Hf O Hf O Hf O Hf O O Hf O Hf O O Hf O O O O O O O Hf Hf Ce O Eu O O O O Ce O Ce O Eu Ce O O O O O O Ce O Ce O", "tags": "10101100000011110010110100110001001100111010000101011100101101001011011021122222121211221221222121211111111222211122211221121112221212122121121111111111111111111111111", "positions_angstrom": [[9.196, 7.47, 9.679], [6.463, 9.793, 5.028], [7.219, 3.19, 17.654], [7.145, 3.904, 5.409], [2.913, 2.646, 15.338], [9.279, 0.86, 8.758], [5.062, 9.721, 5.866], [4.737, 3.018, 5.952], [2.286, 0.317, 5.946], [1.471, 7.931, 7.215], [6.609, 5.971, 8.301], [3.157, 4.156, 7.682], [3.145, 6.983, 10.707], [8.606, 6.144, 10.423], [1.016, 8.194, 8.744], [8.13, 3.623, 14.402], [5.326, 6.929, 7.927], [5.747, 4.28, 6.144], [2.903, 8.562, 10.248], [3.699, 2.698, 7.142], [10.366, 8.55, 9.8], [6.052, 4.622, 12.289], [3.79, 0.089, 5.31], [4.54, 2.887, 15.231], [8.681, 3.822, 5.977], [6.807, 9.943, 8.295], [9.255, 0.18, 18.207], [4.855, 9.381, 11.727], [4.597, 8.189, 5.756], [6.177, 4.528, 7.694], [0.676, 4.201, 8.321], [3.898, 2.116, 9.891], [8.748, 3.639, 7.597], [8.982, 10.395, 5.089], [4.78, 7.008, 10.686], [7.065, 5.988, 9.848], [1.889, 9.407, 6.657], [8.011, 6.479, 7.58], [9.768, 2.207, 9.518], [7.653, 0.764, 8.743], [2.19, 4.397, 8.961], [4.516, 2.015, 8.361], [0.338, 8.611, 11.339], [9.978, 0.842, 7.305], [9.97, 1.032, 5.689], [5.452, 10.163, 7.405], [8.366, 7.775, 5.266], [2.601, 3.139, 9.935], [2.732, 6.909, 6.962], [9.875, 10.126, 9.646], [0.962, 0.732, 5.081], [2.489, 10.028, 12.505], [1.737, 7.652, 14.682], [3.372, 9.82, 11.16], [9.45, 2.54, 5.33], [2.49, 1.681, 6.819], [6.901, 0.06, 17.721], [7.912, 9.303, 5.607], [5.839, 8.263, 10.934], [6.4, 9.049, 9.59], [9.066, 6.73, 6.321], [8.216, 2.204, 13.581], [4.341, 6.862, 6.617], [4.889, 5.607, 5.712], [5.744, 3.049, 12.328], [9.337, 5.275, 5.639], [9.737, 3.706, 8.862], [3.306, 0.65, 10.259], [0.046, 7.358, 6.651], [2.504, 5.819, 9.71], [9.297, 4.758, 9.949], [7.828, 9.237, 7.241], [9.815, 8.721, 22.304], [4.874, 2.671, 13.64], [7.082, 1.685, 19.744], [0.428, -0.029, 22.024], [7.146, 6.97, 23.395], [5.995, 1.72, 23.834], [4.556, 1.719, 22.315], [3.187, 8.712, 23.777], [4.346, 5.165, 20.225], [0.743, 5.221, 23.84], [4.812, 6.678, 18.054], [5.996, 5.224, 23.834], [7.455, 5.568, 16.466], [1.945, 1.567, 19.453], [7.147, 3.471, 23.4], [3.186, 5.215, 23.788], [1.843, 9.309, 19.248], [0.428, 3.469, 22.028], [9.812, 1.721, 22.307], [8.148, 6.783, 19.788], [3.15, -0.031, 21.829], [5.675, 3.469, 22.018], [3.186, 1.711, 23.793], [7.853, 0.917, 14.514], [9.814, 5.221, 22.303], [4.394, 1.748, 20.188], [0.743, 1.718, 23.844], [5.504, 7.038, 14.298], [10.258, 9.676, 13.718], [9.651, 9.118, 20.201], [4.595, 3.459, 18.302], [5.766, 4.948, 17.535], [0.483, 5.32, 18.603], [6.972, 7.818, 11.936], [8.967, 7.012, 16.394], [5.677, 6.967, 22.009], [4.558, 5.217, 22.314], [3.153, 6.957, 21.828], [8.434, 1.724, 23.772], [8.733, 3.816, 16.371], [5.026, 4.359, 15.763], [3.925, 8.84, 15.998], [1.895, 6.966, 23.414], [1.893, 3.466, 23.42], [8.403, 3.471, 21.815], [9.746, 3.563, 18.248], [5.677, 1.698, 18.124], [8.403, -0.025, 21.815], [7.144, -0.029, 23.398], [9.584, 5.174, 20.232], [3.298, 6.764, 19.659], [8.434, 8.721, 23.765], [3.093, 3.492, 19.707], [4.248, 8.614, 20.158], [7.954, -0.196, 19.67], [3.15, 3.458, 21.836], [0.744, 8.718, 23.841], [4.56, 8.717, 22.306], [7.129, 5.164, 19.313], [1.895, -0.033, 23.416], [1.86, 5.201, 20.096], [0.431, 6.971, 22.02], [8.328, 3.327, 19.638], [5.995, 8.721, 23.828], [8.435, 5.224, 23.767], [1.898, 6.82, 18.164], [8.405, 6.968, 21.812], [10.177, 5.244, 16.436], [9.657, 1.653, 20.24], [5.673, -0.029, 22.013], [0.394, 0.19, 19.316], [3.386, -0.034, 19.772], [8.875, -0.108, 16.056], [5.284, 1.794, 16.161], [1.805, 8.625, 16.844], [9.011, 6.165, 11.976], [7.152, 2.228, 12.348], [2.536, 6.86, 12.201], [7.099, 8.46, 19.389], [1.358, 2.332, 16.729], [9.489, 6.865, 18.364], [0.312, 0.298, 12.231], [1.929, 3.907, 18.023], [3.758, 8.202, 13.861], [0.292, 7.324, 13.235], [9.092, 6.818, 14.395], [10.151, 8.609, 16.276], [4.394, 0.062, 18.1], [9.696, 1.936, 12.892], [7.516, 8.441, 16.27], [9.816, 2.128, 15.949], [5.615, 8.764, 17.348], [1.084, 0.285, 17.218], [7.059, 6.098, 13.458], [4.978, 2.554, 10.973]]}, "run_times": ["melt and quench of 2 cells with the learned potential PET-MAD, 64 runs (167 atoms): 2,068 to 5,262 s each on 4 vCPUs (AMD EPYC, Intel Xeon).", "r²SCAN relaxation in VASP, 128 runs (167 atoms): 1,281 to 13,931 s each on 16 vCPUs (AMD EPYC, Intel Xeon).", "HSE06 single point in VASP, 4 runs (167 atoms): 1,666 to 3,541 s each on 16 vCPUs (AMD EPYC, Intel Xeon)."]}